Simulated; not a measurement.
{"formula": "Pt5Al3", "space_group": "Pbam", "property": "orbital make-up of the electronic states", "method": {"name": "r²SCAN, with Löwdin's projections of the states", "program": "our DFT code", "known_error": "In our tests on 61 crystals, our DFT code and VASP agreed within 0.05 eV on a centre and 1 point on a share nine times in ten, but another choice of orbitals often changes a share by 10 to 60% of itself, and typically moves a centre by 0.1 eV, or by 0.3 for an early metal's d and 0.7 for a metal's p."}, "notes": ["Our DFT code projects the states on free atoms' orbitals, made orthogonal by Löwdin's method, and our own script averages over energy, so counts and shares are approximate.", "A shell's centre is the mean energy of the middle 80% of its filled states, over all its element's atoms, and its marks are the means around their 10% and 90% points. Its count includes its share of the bonds, so a formally empty shell has one too.", "Energies are from the Fermi level, and states are counted down to −12 eV, or −17 for Al 3p. A shell may have gaps between its marks, so its centre is a mean and needn't be a level. Weight in a distant band can pull a mark far out, and the centre too.", "Densities of states are of both spins, and are converged to about 5%, except beside narrow peaks and in dips. Those at the Fermi level are averaged over about 0.1 eV, so beside a steep edge they take in its tail.", "The rest of the states lies in shells that aren't named, such as most elements' outer s, or in no orbital, as between the atoms. Most metals' empty p shells aren't projected on, so their neighbours' counts and shares take in part of that weight.", "These states are calculated without spin–orbit coupling, which would split Pt 5d."], "structure": {"cell": {"a": 5.423, "b": 10.798, "c": 3.97}, "sites": [["Pt", "2a", 0, 0, 0], ["Pt", "4g", 0.0692, 0.2686, 0], ["Pt", "4h", 0.2077, 0.6073, 0.5], ["Al", "2c", 0, 0.5, 0], ["Al", "4h", 0.1834, 0.8606, 0.5]], "relaxed_in": "r²SCAN", "starting_structure": "a calculated one from the Materials Project"}, "values": {"filled_shells": {"Pt 5d": {"electrons_per_atom": 9.0, "centre_eV": -4.15, "lower_mark_eV": -6.6, "upper_mark_eV": -1.9}, "Al 3p": {"electrons_per_atom": 2.2, "centre_eV": -5.28, "lower_mark_eV": -8.8, "upper_mark_eV": -1.5}}, "states_at_the_fermi_level_per_eV_per_atom": 0.29, "mean_states_per_eV_per_atom_in_ranges_from_the_fermi_level": {"−1.5 to 0 eV": 0.3, "−0.3 to 0 eV": 0.21, "0 to 0.3 eV": 0.36, "0 to 1.5 eV": 0.33}, "shares_at_the_fermi_level_percent": {"Pt 5d": 55, "Al 3p": 28, "the rest": 17}, "states_at_the_fermi_level_per_eV_per_atom_of_its_element": {"Pt 5d": 0.26, "Al 3p": 0.22}}, "ground_state": {"method": "r²SCAN", "program": "our DFT code", "energy_above_hull_meV_per_atom": 0, "magnetic_order": "none"}, "notes_on_the_results": {"notes": ["Within 1.5 eV of the Fermi level the density of states, per eV and atom and averaged over about 0.1 eV, is highest (0.52) at the lower end of that range. Within 1.5 eV of the Fermi level it is lowest (0.13) at −0.45 eV."]}, "run_times": {"this_property": ["Our DFT code, r²SCAN single point with density of states (16 atoms, 252 k-points, 1,224-point k-mesh for the density of states): 44 s on 16 vCPUs (AMD EPYC)."]}}